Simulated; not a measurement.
{"series": "A molecule breaks one of a surface atom's bonds (the etchant: ClF₃; the proton's relay: none; the atom's end groups: F₃; the atom's bonds to the solid: 1; the earlier steps: 2 × HF; the kind of bond: one to the solid)", "what_changes": "the surface and its site", "about": "These values are gathered from the members' own records, and the series may have further members that aren't given here. A pair of members is compared in the methods that have both. The methods disagree on it if two put it in opposite orders, each by more than any stated margin, and it's otherwise too close to tell if one is within that margin. Signs are counted likewise. A percentage is null where the mean size is within the margin. Agreement between methods doesn't show that they're right.", "quantities": [{"quantity": "the barrier from the lowest earlier minimum on the surface to the saddle, in eV", "methods_and_checks": [{"for": ["amorphous SiO₂ with 4.1 F per nm²; site 1; (*O)SiF₃; bond to *O (a back bond)", "α-cristobalite SiO₂(101) with 4.9 F per nm²; site 1; (*O)SiF₃; bond to *O (a back bond)", "α-cristobalite SiO₂(101) with 4.9 single silanols per nm²; site 1; (*O)SiF₃; bond to *O (a back bond)"], "about": "Plane-wave PAW DFT on slabs in VASP 6.6.1, with no zero-point terms. A learned potential proposed the structures, r²SCAN+rVV10 converged them, and any other method is a single point on those. Where 17 saddles from the same search were set against experiments, mostly for small molecules on silicon and metals, r²SCAN+rVV10's energy from the gas was off by 0.38 eV on average (70% of their mean size), and too low in 16. Against seven measured activation energies of eliminations from silanes, halodisilanes and germanes in the gas, r²SCAN+rVV10 with zero-point terms was off by 0.18 eV on average (8%), and missed our mark on the changes between like reactions (0.28 eV off, or about 100% of their mean size). On those molecules ωB97M-V (7%) and CCSD(T) (5%) met our marks. The highest step of one atom's removal didn't predict the measured activation energies of eight whole etches of Si and SiO₂, and missed our mark. Three of those, all by halogens or their atoms, had a stage for which no path to a stable product was found, and the other five were off by 0.8 eV on average (about 80%). These checks, and any counts of repeated searches, are from calculations in our DFT code, another code. The quickest 26 of 28 steps that were searched afresh in both codes had the same sort of outcome, though in one a search found only a part of the path. Their r²SCAN+rVV10 barriers and other energies differed by a mean 0.018 eV (under 2%), and by at most 0.05 eV but for two reaction energies (0.13 and 0.28 eV), whose searches probably found different products. The other 2 weren't compared. RPBE has no dispersion term, so can put a state that dispersion binds, as it does a large adsorbed molecule, far too high. The methods' agreement is therefore also counted without it. A value “on a cluster” is a hybrid's on the slab, corrected to the named method on a cluster that is cut from it, and so isn't independent of that hybrid's."}, {"for": ["amorphous Si₃N₄ with 4.3 F and 4.3 NH per nm²; site 1; (*N)SiF₃; bond to *N (a back bond)"], "about": "Plane-wave PAW DFT on slabs in VASP 6.6.1, with no zero-point terms. A learned potential proposed the structures, r²SCAN+rVV10 converged them, and any other method is a single point on those. Where 17 saddles from the same search were set against experiments, mostly for small molecules on silicon and metals, r²SCAN+rVV10's energy from the gas was off by 0.38 eV on average (70% of their mean size), and too low in 16. Against seven measured activation energies of eliminations from silanes, halodisilanes and germanes in the gas, r²SCAN+rVV10 with zero-point terms was off by 0.18 eV on average (8%), and missed our mark on the changes between like reactions (0.28 eV off, or about 100% of their mean size). On those molecules ωB97M-V (7%) and CCSD(T) (5%) met our marks. The highest step of one atom's removal didn't predict the measured activation energies of eight whole etches of Si and SiO₂, and missed our mark. Three of those, all by halogens or their atoms, had a stage for which no path to a stable product was found, and the other five were off by 0.8 eV on average (about 80%). These checks, and any counts of repeated searches, are from calculations in our DFT code, another code. The quickest 26 of 28 steps that were searched afresh in both codes had the same sort of outcome, though in one a search found only a part of the path. Their r²SCAN+rVV10 barriers and other energies differed by a mean 0.018 eV (under 2%), and by at most 0.05 eV but for two reaction energies (0.13 and 0.28 eV), whose searches probably found different products. The other 2 weren't compared. RPBE has no dispersion term, so can put a state that dispersion binds, as it does a large adsorbed molecule, far too high. The methods' agreement is therefore also counted without it."}], "members": [{"member": "amorphous SiO₂ with 4.1 F per nm²; site 1; (*O)SiF₃; bond to *O (a back bond)", "note": "Its own record lists a doubt.", "r²SCAN+rVV10": 1.11, "CCSD(T) on a cluster": 1.41, "HSE06-D3(BJ)": 1.38, "rev-vdW-DF2": 1.25, "RPBE": 2.25, "ωB97M-V on a cluster": 1.36}, {"member": "amorphous Si₃N₄ with 4.3 F and 4.3 NH per nm²; site 1; (*N)SiF₃; bond to *N (a back bond)", "note": "No path was found. A search for the etchant's first reaction there has a record of its own."}, {"member": "α-cristobalite SiO₂(101) with 4.9 F per nm²; site 1; (*O)SiF₃; bond to *O (a back bond)", "note": "The etchant first binds elsewhere (F107–Cl109), so the path includes its moves there and back."}, {"member": "α-cristobalite SiO₂(101) with 4.9 single silanols per nm²; site 1; (*O)SiF₃; bond to *O (a back bond)", "note": "Its own record lists a doubt. Its path starts after some of the surface's atoms have changed their bonds, whose barrier wasn't calculated.", "r²SCAN+rVV10": 0.69, "HSE06-D3(BJ)": 0.95, "rev-vdW-DF2": 0.76, "RPBE": 1.62, "ωB97M-V on a cluster": 0.89}], "agreement": {"margin": 0.03, "all methods but CCSD(T) on a cluster and RPBE and ωB97M-V on a cluster": {"on_each_member's_sign": {"agree": 2, "disagree": 0}, "on_each_pair's_order": {"agree": 1, "disagree": 0}}, "all methods": {"on_each_member's_sign": {"agree": 2, "disagree": 0}, "on_each_pair's_order": {"agree": 1, "disagree": 0}}, "HSE06-D3(BJ) against r²SCAN+rVV10": {"on_each_member's_sign": {"agree": 2, "disagree": 0}, "on_each_pair's_order": {"agree": 1, "disagree": 0}, "mean_difference": 0.265, "mean_absolute_difference_as_percent_of_the_mean_size": 29.4, "mean_absolute_difference_in_changes_between_members_as_percent_of_their_mean_size": 2.4}, "rev-vdW-DF2 against r²SCAN+rVV10": {"on_each_member's_sign": {"agree": 2, "disagree": 0}, "on_each_pair's_order": {"agree": 1, "disagree": 0}, "mean_difference": 0.105, "mean_absolute_difference_as_percent_of_the_mean_size": 11.7, "mean_absolute_difference_in_changes_between_members_as_percent_of_their_mean_size": 16.7}, "RPBE against r²SCAN+rVV10": {"on_each_member's_sign": {"agree": 2, "disagree": 0}, "on_each_pair's_order": {"agree": 1, "disagree": 0}, "mean_difference": 1.04, "mean_absolute_difference_as_percent_of_the_mean_size": 115.0, "mean_absolute_difference_in_changes_between_members_as_percent_of_their_mean_size": 50.0}, "ωB97M-V on a cluster against r²SCAN+rVV10": {"on_each_member's_sign": {"agree": 2, "disagree": 0}, "on_each_pair's_order": {"agree": 1, "disagree": 0}, "mean_difference": 0.225, "mean_absolute_difference_as_percent_of_the_mean_size": 25.0, "mean_absolute_difference_in_changes_between_members_as_percent_of_their_mean_size": 11.9}}}, {"quantity": "the largest rise on the whole way from the reactants to the products, any desorption included, in eV", "methods_and_checks": [{"for": ["amorphous SiO₂ with 4.1 F per nm²; site 1; (*O)SiF₃; bond to *O (a back bond)", "α-cristobalite SiO₂(101) with 4.9 F per nm²; site 1; (*O)SiF₃; bond to *O (a back bond)", "α-cristobalite SiO₂(101) with 4.9 single silanols per nm²; site 1; (*O)SiF₃; bond to *O (a back bond)"], "about": "Plane-wave PAW DFT on slabs in VASP 6.6.1, with no zero-point terms. A learned potential proposed the structures, r²SCAN+rVV10 converged them, and any other method is a single point on those. Where 17 saddles from the same search were set against experiments, mostly for small molecules on silicon and metals, r²SCAN+rVV10's energy from the gas was off by 0.38 eV on average (70% of their mean size), and too low in 16. Against seven measured activation energies of eliminations from silanes, halodisilanes and germanes in the gas, r²SCAN+rVV10 with zero-point terms was off by 0.18 eV on average (8%), and missed our mark on the changes between like reactions (0.28 eV off, or about 100% of their mean size). On those molecules ωB97M-V (7%) and CCSD(T) (5%) met our marks. The highest step of one atom's removal didn't predict the measured activation energies of eight whole etches of Si and SiO₂, and missed our mark. Three of those, all by halogens or their atoms, had a stage for which no path to a stable product was found, and the other five were off by 0.8 eV on average (about 80%). These checks, and any counts of repeated searches, are from calculations in our DFT code, another code. The quickest 26 of 28 steps that were searched afresh in both codes had the same sort of outcome, though in one a search found only a part of the path. Their r²SCAN+rVV10 barriers and other energies differed by a mean 0.018 eV (under 2%), and by at most 0.05 eV but for two reaction energies (0.13 and 0.28 eV), whose searches probably found different products. The other 2 weren't compared. RPBE has no dispersion term, so can put a state that dispersion binds, as it does a large adsorbed molecule, far too high. The methods' agreement is therefore also counted without it. A value “on a cluster” is a hybrid's on the slab, corrected to the named method on a cluster that is cut from it, and so isn't independent of that hybrid's."}, {"for": ["amorphous Si₃N₄ with 4.3 F and 4.3 NH per nm²; site 1; (*N)SiF₃; bond to *N (a back bond)"], "about": "Plane-wave PAW DFT on slabs in VASP 6.6.1, with no zero-point terms. A learned potential proposed the structures, r²SCAN+rVV10 converged them, and any other method is a single point on those. Where 17 saddles from the same search were set against experiments, mostly for small molecules on silicon and metals, r²SCAN+rVV10's energy from the gas was off by 0.38 eV on average (70% of their mean size), and too low in 16. Against seven measured activation energies of eliminations from silanes, halodisilanes and germanes in the gas, r²SCAN+rVV10 with zero-point terms was off by 0.18 eV on average (8%), and missed our mark on the changes between like reactions (0.28 eV off, or about 100% of their mean size). On those molecules ωB97M-V (7%) and CCSD(T) (5%) met our marks. The highest step of one atom's removal didn't predict the measured activation energies of eight whole etches of Si and SiO₂, and missed our mark. Three of those, all by halogens or their atoms, had a stage for which no path to a stable product was found, and the other five were off by 0.8 eV on average (about 80%). These checks, and any counts of repeated searches, are from calculations in our DFT code, another code. The quickest 26 of 28 steps that were searched afresh in both codes had the same sort of outcome, though in one a search found only a part of the path. Their r²SCAN+rVV10 barriers and other energies differed by a mean 0.018 eV (under 2%), and by at most 0.05 eV but for two reaction energies (0.13 and 0.28 eV), whose searches probably found different products. The other 2 weren't compared. RPBE has no dispersion term, so can put a state that dispersion binds, as it does a large adsorbed molecule, far too high. The methods' agreement is therefore also counted without it."}], "members": [{"member": "amorphous SiO₂ with 4.1 F per nm²; site 1; (*O)SiF₃; bond to *O (a back bond)", "note": "Its own record lists a doubt.", "r²SCAN+rVV10": 1.11, "CCSD(T) on a cluster": 1.41, "HSE06-D3(BJ)": 1.38, "rev-vdW-DF2": 1.25, "RPBE": 2.25, "ωB97M-V on a cluster": 1.36}, {"member": "amorphous Si₃N₄ with 4.3 F and 4.3 NH per nm²; site 1; (*N)SiF₃; bond to *N (a back bond)", "note": "No path was found. A search for the etchant's first reaction there has a record of its own."}, {"member": "α-cristobalite SiO₂(101) with 4.9 F per nm²; site 1; (*O)SiF₃; bond to *O (a back bond)", "note": "The etchant first binds elsewhere (F107–Cl109), so the path includes its moves there and back."}, {"member": "α-cristobalite SiO₂(101) with 4.9 single silanols per nm²; site 1; (*O)SiF₃; bond to *O (a back bond)", "note": "Its own record lists a doubt. Its path starts after some of the surface's atoms have changed their bonds, whose barrier wasn't calculated.", "r²SCAN+rVV10": 0.69, "HSE06-D3(BJ)": 0.95, "rev-vdW-DF2": 0.76, "RPBE": 1.75, "ωB97M-V on a cluster": 0.89}], "agreement": {"margin": 0.03, "all methods but CCSD(T) on a cluster and RPBE and ωB97M-V on a cluster": {"on_each_member's_sign": {"agree": 2, "disagree": 0}, "on_each_pair's_order": {"agree": 1, "disagree": 0}}, "all methods": {"on_each_member's_sign": {"agree": 2, "disagree": 0}, "on_each_pair's_order": {"agree": 1, "disagree": 0}}, "HSE06-D3(BJ) against r²SCAN+rVV10": {"on_each_member's_sign": {"agree": 2, "disagree": 0}, "on_each_pair's_order": {"agree": 1, "disagree": 0}, "mean_difference": 0.265, "mean_absolute_difference_as_percent_of_the_mean_size": 29.4, "mean_absolute_difference_in_changes_between_members_as_percent_of_their_mean_size": 2.4}, "rev-vdW-DF2 against r²SCAN+rVV10": {"on_each_member's_sign": {"agree": 2, "disagree": 0}, "on_each_pair's_order": {"agree": 1, "disagree": 0}, "mean_difference": 0.105, "mean_absolute_difference_as_percent_of_the_mean_size": 11.7, "mean_absolute_difference_in_changes_between_members_as_percent_of_their_mean_size": 16.7}, "RPBE against r²SCAN+rVV10": {"on_each_member's_sign": {"agree": 2, "disagree": 0}, "on_each_pair's_order": {"agree": 1, "disagree": 0}, "mean_difference": 1.1, "mean_absolute_difference_as_percent_of_the_mean_size": 122.2, "mean_absolute_difference_in_changes_between_members_as_percent_of_their_mean_size": 19.0}, "ωB97M-V on a cluster against r²SCAN+rVV10": {"on_each_member's_sign": {"agree": 2, "disagree": 0}, "on_each_pair's_order": {"agree": 1, "disagree": 0}, "mean_difference": 0.225, "mean_absolute_difference_as_percent_of_the_mean_size": 25.0, "mean_absolute_difference_in_changes_between_members_as_percent_of_their_mean_size": 11.9}}}, {"quantity": "the saddle's energy from the gas, in eV", "methods_and_checks": [{"for": ["amorphous SiO₂ with 4.1 F per nm²; site 1; (*O)SiF₃; bond to *O (a back bond)", "α-cristobalite SiO₂(101) with 4.9 F per nm²; site 1; (*O)SiF₃; bond to *O (a back bond)", "α-cristobalite SiO₂(101) with 4.9 single silanols per nm²; site 1; (*O)SiF₃; bond to *O (a back bond)"], "about": "Plane-wave PAW DFT on slabs in VASP 6.6.1, with no zero-point terms. A learned potential proposed the structures, r²SCAN+rVV10 converged them, and any other method is a single point on those. Where 17 saddles from the same search were set against experiments, mostly for small molecules on silicon and metals, r²SCAN+rVV10's energy from the gas was off by 0.38 eV on average (70% of their mean size), and too low in 16. Against seven measured activation energies of eliminations from silanes, halodisilanes and germanes in the gas, r²SCAN+rVV10 with zero-point terms was off by 0.18 eV on average (8%), and missed our mark on the changes between like reactions (0.28 eV off, or about 100% of their mean size). On those molecules ωB97M-V (7%) and CCSD(T) (5%) met our marks. The highest step of one atom's removal didn't predict the measured activation energies of eight whole etches of Si and SiO₂, and missed our mark. Three of those, all by halogens or their atoms, had a stage for which no path to a stable product was found, and the other five were off by 0.8 eV on average (about 80%). These checks, and any counts of repeated searches, are from calculations in our DFT code, another code. The quickest 26 of 28 steps that were searched afresh in both codes had the same sort of outcome, though in one a search found only a part of the path. Their r²SCAN+rVV10 barriers and other energies differed by a mean 0.018 eV (under 2%), and by at most 0.05 eV but for two reaction energies (0.13 and 0.28 eV), whose searches probably found different products. The other 2 weren't compared. RPBE has no dispersion term, so can put a state that dispersion binds, as it does a large adsorbed molecule, far too high. The methods' agreement is therefore also counted without it. A value “on a cluster” is a hybrid's on the slab, corrected to the named method on a cluster that is cut from it, and so isn't independent of that hybrid's."}, {"for": ["amorphous Si₃N₄ with 4.3 F and 4.3 NH per nm²; site 1; (*N)SiF₃; bond to *N (a back bond)"], "about": "Plane-wave PAW DFT on slabs in VASP 6.6.1, with no zero-point terms. A learned potential proposed the structures, r²SCAN+rVV10 converged them, and any other method is a single point on those. Where 17 saddles from the same search were set against experiments, mostly for small molecules on silicon and metals, r²SCAN+rVV10's energy from the gas was off by 0.38 eV on average (70% of their mean size), and too low in 16. Against seven measured activation energies of eliminations from silanes, halodisilanes and germanes in the gas, r²SCAN+rVV10 with zero-point terms was off by 0.18 eV on average (8%), and missed our mark on the changes between like reactions (0.28 eV off, or about 100% of their mean size). On those molecules ωB97M-V (7%) and CCSD(T) (5%) met our marks. The highest step of one atom's removal didn't predict the measured activation energies of eight whole etches of Si and SiO₂, and missed our mark. Three of those, all by halogens or their atoms, had a stage for which no path to a stable product was found, and the other five were off by 0.8 eV on average (about 80%). These checks, and any counts of repeated searches, are from calculations in our DFT code, another code. The quickest 26 of 28 steps that were searched afresh in both codes had the same sort of outcome, though in one a search found only a part of the path. Their r²SCAN+rVV10 barriers and other energies differed by a mean 0.018 eV (under 2%), and by at most 0.05 eV but for two reaction energies (0.13 and 0.28 eV), whose searches probably found different products. The other 2 weren't compared. RPBE has no dispersion term, so can put a state that dispersion binds, as it does a large adsorbed molecule, far too high. The methods' agreement is therefore also counted without it."}], "members": [{"member": "amorphous SiO₂ with 4.1 F per nm²; site 1; (*O)SiF₃; bond to *O (a back bond)", "note": "Its own record lists a doubt.", "r²SCAN+rVV10": 0.64, "CCSD(T) on a cluster": 1.06, "HSE06-D3(BJ)": 1.04, "rev-vdW-DF2": 0.79, "RPBE": 2.15, "ωB97M-V on a cluster": 1.03}, {"member": "amorphous Si₃N₄ with 4.3 F and 4.3 NH per nm²; site 1; (*N)SiF₃; bond to *N (a back bond)", "note": "No path was found. A search for the etchant's first reaction there has a record of its own."}, {"member": "α-cristobalite SiO₂(101) with 4.9 F per nm²; site 1; (*O)SiF₃; bond to *O (a back bond)", "note": "The etchant first binds elsewhere (F107–Cl109), so the path includes its moves there and back."}, {"member": "α-cristobalite SiO₂(101) with 4.9 single silanols per nm²; site 1; (*O)SiF₃; bond to *O (a back bond)", "note": "Its own record lists a doubt. Its path starts after some of the surface's atoms have changed their bonds, whose barrier wasn't calculated.", "r²SCAN+rVV10": 0.13, "HSE06-D3(BJ)": 0.58, "rev-vdW-DF2": 0.26, "RPBE": 1.75, "ωB97M-V on a cluster": 0.52}], "agreement": {"margin": 0.03, "all methods but CCSD(T) on a cluster and RPBE and ωB97M-V on a cluster": {"on_each_member's_sign": {"agree": 2, "disagree": 0}, "on_each_pair's_order": {"agree": 1, "disagree": 0}}, "all methods": {"on_each_member's_sign": {"agree": 2, "disagree": 0}, "on_each_pair's_order": {"agree": 1, "disagree": 0}}, "HSE06-D3(BJ) against r²SCAN+rVV10": {"on_each_member's_sign": {"agree": 2, "disagree": 0}, "on_each_pair's_order": {"agree": 1, "disagree": 0}, "mean_difference": 0.425, "mean_absolute_difference_as_percent_of_the_mean_size": 110.4, "mean_absolute_difference_in_changes_between_members_as_percent_of_their_mean_size": 9.8}, "rev-vdW-DF2 against r²SCAN+rVV10": {"on_each_member's_sign": {"agree": 2, "disagree": 0}, "on_each_pair's_order": {"agree": 1, "disagree": 0}, "mean_difference": 0.14, "mean_absolute_difference_as_percent_of_the_mean_size": 36.4, "mean_absolute_difference_in_changes_between_members_as_percent_of_their_mean_size": 3.9}, "RPBE against r²SCAN+rVV10": {"on_each_member's_sign": {"agree": 2, "disagree": 0}, "on_each_pair's_order": {"agree": 1, "disagree": 0}, "mean_difference": 1.56, "mean_absolute_difference_as_percent_of_the_mean_size": 406.5, "mean_absolute_difference_in_changes_between_members_as_percent_of_their_mean_size": 21.6}, "ωB97M-V on a cluster against r²SCAN+rVV10": {"on_each_member's_sign": {"agree": 2, "disagree": 0}, "on_each_pair's_order": {"agree": 1, "disagree": 0}, "mean_difference": 0.39, "mean_absolute_difference_as_percent_of_the_mean_size": 101.3, "mean_absolute_difference_in_changes_between_members_as_percent_of_their_mean_size": 0.0}}}, {"quantity": "the adsorption energy, in eV", "methods_and_checks": [{"for": ["amorphous SiO₂ with 4.1 F per nm²; site 1; (*O)SiF₃; bond to *O (a back bond)", "α-cristobalite SiO₂(101) with 4.9 F per nm²; site 1; (*O)SiF₃; bond to *O (a back bond)", "α-cristobalite SiO₂(101) with 4.9 single silanols per nm²; site 1; (*O)SiF₃; bond to *O (a back bond)"], "about": "Plane-wave PAW DFT on slabs in VASP 6.6.1, with no zero-point terms. A learned potential proposed the structures, r²SCAN+rVV10 converged them, and any other method is a single point on those. Where 17 saddles from the same search were set against experiments, mostly for small molecules on silicon and metals, r²SCAN+rVV10's energy from the gas was off by 0.38 eV on average (70% of their mean size), and too low in 16. Against seven measured activation energies of eliminations from silanes, halodisilanes and germanes in the gas, r²SCAN+rVV10 with zero-point terms was off by 0.18 eV on average (8%), and missed our mark on the changes between like reactions (0.28 eV off, or about 100% of their mean size). On those molecules ωB97M-V (7%) and CCSD(T) (5%) met our marks. The highest step of one atom's removal didn't predict the measured activation energies of eight whole etches of Si and SiO₂, and missed our mark. Three of those, all by halogens or their atoms, had a stage for which no path to a stable product was found, and the other five were off by 0.8 eV on average (about 80%). These checks, and any counts of repeated searches, are from calculations in our DFT code, another code. The quickest 26 of 28 steps that were searched afresh in both codes had the same sort of outcome, though in one a search found only a part of the path. Their r²SCAN+rVV10 barriers and other energies differed by a mean 0.018 eV (under 2%), and by at most 0.05 eV but for two reaction energies (0.13 and 0.28 eV), whose searches probably found different products. The other 2 weren't compared. RPBE has no dispersion term, so can put a state that dispersion binds, as it does a large adsorbed molecule, far too high. The methods' agreement is therefore also counted without it. A value “on a cluster” is a hybrid's on the slab, corrected to the named method on a cluster that is cut from it, and so isn't independent of that hybrid's."}, {"for": ["amorphous Si₃N₄ with 4.3 F and 4.3 NH per nm²; site 1; (*N)SiF₃; bond to *N (a back bond)"], "about": "Plane-wave PAW DFT on slabs in VASP 6.6.1, with no zero-point terms. A learned potential proposed the structures, r²SCAN+rVV10 converged them, and any other method is a single point on those. Where 17 saddles from the same search were set against experiments, mostly for small molecules on silicon and metals, r²SCAN+rVV10's energy from the gas was off by 0.38 eV on average (70% of their mean size), and too low in 16. Against seven measured activation energies of eliminations from silanes, halodisilanes and germanes in the gas, r²SCAN+rVV10 with zero-point terms was off by 0.18 eV on average (8%), and missed our mark on the changes between like reactions (0.28 eV off, or about 100% of their mean size). On those molecules ωB97M-V (7%) and CCSD(T) (5%) met our marks. The highest step of one atom's removal didn't predict the measured activation energies of eight whole etches of Si and SiO₂, and missed our mark. Three of those, all by halogens or their atoms, had a stage for which no path to a stable product was found, and the other five were off by 0.8 eV on average (about 80%). These checks, and any counts of repeated searches, are from calculations in our DFT code, another code. The quickest 26 of 28 steps that were searched afresh in both codes had the same sort of outcome, though in one a search found only a part of the path. Their r²SCAN+rVV10 barriers and other energies differed by a mean 0.018 eV (under 2%), and by at most 0.05 eV but for two reaction energies (0.13 and 0.28 eV), whose searches probably found different products. The other 2 weren't compared. RPBE has no dispersion term, so can put a state that dispersion binds, as it does a large adsorbed molecule, far too high. The methods' agreement is therefore also counted without it."}], "members": [{"member": "amorphous SiO₂ with 4.1 F per nm²; site 1; (*O)SiF₃; bond to *O (a back bond)", "note": "Its own record lists a doubt.", "r²SCAN+rVV10": -0.48, "CCSD(T) on a cluster": -0.35, "HSE06-D3(BJ)": -0.34, "rev-vdW-DF2": -0.46, "RPBE": -0.09, "ωB97M-V on a cluster": -0.33}, {"member": "amorphous Si₃N₄ with 4.3 F and 4.3 NH per nm²; site 1; (*N)SiF₃; bond to *N (a back bond)", "note": "Its own record lists a doubt. A search for the etchant's first reaction there has a record of its own.", "r²SCAN+rVV10": -1.21, "HSE06-D3(BJ)": -0.83, "rev-vdW-DF2": -1.26, "RPBE": -0.38}, {"member": "α-cristobalite SiO₂(101) with 4.9 F per nm²; site 1; (*O)SiF₃; bond to *O (a back bond)", "note": "Its own record lists a doubt.", "r²SCAN+rVV10": -0.51, "CCSD(T) on a cluster": -0.38, "HSE06-D3(BJ)": -0.37, "rev-vdW-DF2": -0.44, "RPBE": 0.16, "ωB97M-V on a cluster": -0.38}, {"member": "α-cristobalite SiO₂(101) with 4.9 single silanols per nm²; site 1; (*O)SiF₃; bond to *O (a back bond)", "note": "Its own record lists a doubt. Its path starts after some of the surface's atoms have changed their bonds, whose barrier wasn't calculated.", "r²SCAN+rVV10": -0.57, "HSE06-D3(BJ)": -0.37, "rev-vdW-DF2": -0.5, "RPBE": 0.13, "ωB97M-V on a cluster": -0.37}], "agreement": {"margin": 0.03, "all methods but CCSD(T) on a cluster and RPBE and ωB97M-V on a cluster": {"on_each_member's_sign": {"agree": 4, "disagree": 0}, "on_each_pair's_order": {"agree": 3, "disagree": 0, "too_close_to_tell": 3}}, "all methods": {"on_each_member's_sign": {"agree": 2, "disagree": 2}, "on_each_pair's_order": {"agree": 3, "disagree": 2, "too_close_to_tell": 1}}, "HSE06-D3(BJ) against r²SCAN+rVV10": {"on_each_member's_sign": {"agree": 4, "disagree": 0}, "on_each_pair's_order": {"agree": 3, "disagree": 0, "too_close_to_tell": 3}, "mean_difference": 0.215, "mean_absolute_difference_as_percent_of_the_mean_size": 31.0, "mean_absolute_difference_in_changes_between_members_as_percent_of_their_mean_size": 34.7}, "rev-vdW-DF2 against r²SCAN+rVV10": {"on_each_member's_sign": {"agree": 4, "disagree": 0}, "on_each_pair's_order": {"agree": 5, "disagree": 0, "too_close_to_tell": 1}, "mean_difference": 0.0275, "mean_absolute_difference_as_percent_of_the_mean_size": 7.6, "mean_absolute_difference_in_changes_between_members_as_percent_of_their_mean_size": 18.2}, "RPBE against r²SCAN+rVV10": {"on_each_member's_sign": {"agree": 2, "disagree": 2}, "on_each_pair's_order": {"agree": 3, "disagree": 1, "too_close_to_tell": 2}, "mean_difference": 0.647, "mean_absolute_difference_as_percent_of_the_mean_size": 93.5, "mean_absolute_difference_in_changes_between_members_as_percent_of_their_mean_size": 60.0}, "ωB97M-V on a cluster against r²SCAN+rVV10": {"on_each_member's_sign": {"agree": 3, "disagree": 0}, "on_each_pair's_order": {"agree": 1, "disagree": 0, "too_close_to_tell": 2}, "mean_difference": 0.16, "mean_absolute_difference_as_percent_of_the_mean_size": 30.8, "mean_absolute_difference_in_changes_between_members_as_percent_of_their_mean_size": 77.8}, "CCSD(T) on a cluster against r²SCAN+rVV10": {"on_each_member's_sign": {"agree": 2, "disagree": 0}, "on_each_pair's_order": {"agree": 0, "disagree": 0, "too_close_to_tell": 1}, "mean_difference": 0.13, "mean_absolute_difference_as_percent_of_the_mean_size": 26.3, "mean_absolute_difference_in_changes_between_members_as_percent_of_their_mean_size": 0.0}}}, {"quantity": "the reaction energy, in eV", "methods_and_checks": [{"for": ["amorphous SiO₂ with 4.1 F per nm²; site 1; (*O)SiF₃; bond to *O (a back bond)", "α-cristobalite SiO₂(101) with 4.9 F per nm²; site 1; (*O)SiF₃; bond to *O (a back bond)", "α-cristobalite SiO₂(101) with 4.9 single silanols per nm²; site 1; (*O)SiF₃; bond to *O (a back bond)"], "about": "Plane-wave PAW DFT on slabs in VASP 6.6.1, with no zero-point terms. A learned potential proposed the structures, r²SCAN+rVV10 converged them, and any other method is a single point on those. Where 17 saddles from the same search were set against experiments, mostly for small molecules on silicon and metals, r²SCAN+rVV10's energy from the gas was off by 0.38 eV on average (70% of their mean size), and too low in 16. Against seven measured activation energies of eliminations from silanes, halodisilanes and germanes in the gas, r²SCAN+rVV10 with zero-point terms was off by 0.18 eV on average (8%), and missed our mark on the changes between like reactions (0.28 eV off, or about 100% of their mean size). On those molecules ωB97M-V (7%) and CCSD(T) (5%) met our marks. The highest step of one atom's removal didn't predict the measured activation energies of eight whole etches of Si and SiO₂, and missed our mark. Three of those, all by halogens or their atoms, had a stage for which no path to a stable product was found, and the other five were off by 0.8 eV on average (about 80%). These checks, and any counts of repeated searches, are from calculations in our DFT code, another code. The quickest 26 of 28 steps that were searched afresh in both codes had the same sort of outcome, though in one a search found only a part of the path. Their r²SCAN+rVV10 barriers and other energies differed by a mean 0.018 eV (under 2%), and by at most 0.05 eV but for two reaction energies (0.13 and 0.28 eV), whose searches probably found different products. The other 2 weren't compared. RPBE has no dispersion term, so can put a state that dispersion binds, as it does a large adsorbed molecule, far too high. The methods' agreement is therefore also counted without it. A value “on a cluster” is a hybrid's on the slab, corrected to the named method on a cluster that is cut from it, and so isn't independent of that hybrid's."}, {"for": ["amorphous Si₃N₄ with 4.3 F and 4.3 NH per nm²; site 1; (*N)SiF₃; bond to *N (a back bond)"], "about": "Plane-wave PAW DFT on slabs in VASP 6.6.1, with no zero-point terms. A learned potential proposed the structures, r²SCAN+rVV10 converged them, and any other method is a single point on those. Where 17 saddles from the same search were set against experiments, mostly for small molecules on silicon and metals, r²SCAN+rVV10's energy from the gas was off by 0.38 eV on average (70% of their mean size), and too low in 16. Against seven measured activation energies of eliminations from silanes, halodisilanes and germanes in the gas, r²SCAN+rVV10 with zero-point terms was off by 0.18 eV on average (8%), and missed our mark on the changes between like reactions (0.28 eV off, or about 100% of their mean size). On those molecules ωB97M-V (7%) and CCSD(T) (5%) met our marks. The highest step of one atom's removal didn't predict the measured activation energies of eight whole etches of Si and SiO₂, and missed our mark. Three of those, all by halogens or their atoms, had a stage for which no path to a stable product was found, and the other five were off by 0.8 eV on average (about 80%). These checks, and any counts of repeated searches, are from calculations in our DFT code, another code. The quickest 26 of 28 steps that were searched afresh in both codes had the same sort of outcome, though in one a search found only a part of the path. Their r²SCAN+rVV10 barriers and other energies differed by a mean 0.018 eV (under 2%), and by at most 0.05 eV but for two reaction energies (0.13 and 0.28 eV), whose searches probably found different products. The other 2 weren't compared. RPBE has no dispersion term, so can put a state that dispersion binds, as it does a large adsorbed molecule, far too high. The methods' agreement is therefore also counted without it."}], "members": [{"member": "amorphous SiO₂ with 4.1 F per nm²; site 1; (*O)SiF₃; bond to *O (a back bond)", "note": "Its own record lists a doubt. It's to the lowest product found. The path's own is +0.38 eV in r²SCAN+rVV10.", "r²SCAN+rVV10": -0.67, "HSE06-D3(BJ)": -0.52, "rev-vdW-DF2": -0.65, "RPBE": -0.51}, {"member": "amorphous Si₃N₄ with 4.3 F and 4.3 NH per nm²; site 1; (*N)SiF₃; bond to *N (a back bond)", "note": "Its own record lists a doubt. A search for the etchant's first reaction there has a record of its own.", "r²SCAN+rVV10": -2.06, "HSE06-D3(BJ)": -1.91, "rev-vdW-DF2": -2.04, "RPBE": -1.97}, {"member": "α-cristobalite SiO₂(101) with 4.9 F per nm²; site 1; (*O)SiF₃; bond to *O (a back bond)", "note": "Its own record lists a doubt. It's to the lowest product found. The path's own is -0.15 eV in r²SCAN+rVV10. In the lowest product one of the etchant's atoms bridges two others.", "r²SCAN+rVV10": -0.67, "HSE06-D3(BJ)": -0.58, "rev-vdW-DF2": -0.66, "RPBE": -0.57}, {"member": "α-cristobalite SiO₂(101) with 4.9 single silanols per nm²; site 1; (*O)SiF₃; bond to *O (a back bond)", "note": "Its own record lists a doubt. Its path starts after some of the surface's atoms have changed their bonds, whose barrier wasn't calculated. It's to the lowest product found. The path's own is -0.13 eV in r²SCAN+rVV10.", "r²SCAN+rVV10": -0.57, "HSE06-D3(BJ)": -0.47, "rev-vdW-DF2": -0.54, "RPBE": -0.5}], "agreement": {"margin": 0.03, "all methods but RPBE": {"on_each_member's_sign": {"agree": 4, "disagree": 0}, "on_each_pair's_order": {"agree": 5, "disagree": 0, "too_close_to_tell": 1}}, "all methods": {"on_each_member's_sign": {"agree": 4, "disagree": 0}, "on_each_pair's_order": {"agree": 4, "disagree": 0, "too_close_to_tell": 2}}, "HSE06-D3(BJ) against r²SCAN+rVV10": {"on_each_member's_sign": {"agree": 4, "disagree": 0}, "on_each_pair's_order": {"agree": 5, "disagree": 0, "too_close_to_tell": 1}, "mean_difference": 0.123, "mean_absolute_difference_as_percent_of_the_mean_size": 12.3, "mean_absolute_difference_in_changes_between_members_as_percent_of_their_mean_size": 5.1}, "rev-vdW-DF2 against r²SCAN+rVV10": {"on_each_member's_sign": {"agree": 4, "disagree": 0}, "on_each_pair's_order": {"agree": 5, "disagree": 0, "too_close_to_tell": 1}, "mean_difference": 0.02, "mean_absolute_difference_as_percent_of_the_mean_size": 2.0, "mean_absolute_difference_in_changes_between_members_as_percent_of_their_mean_size": 1.3}, "RPBE against r²SCAN+rVV10": {"on_each_member's_sign": {"agree": 4, "disagree": 0}, "on_each_pair's_order": {"agree": 4, "disagree": 0, "too_close_to_tell": 2}, "mean_difference": 0.105, "mean_absolute_difference_as_percent_of_the_mean_size": 10.6, "mean_absolute_difference_in_changes_between_members_as_percent_of_their_mean_size": 6.3}}}]}